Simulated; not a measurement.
{"formula": "Ni3PdSi4", "space_group": "Pmm2", "property": "relaxed structure and formation energy", "method": {"name": "r²SCAN", "program": "dft", "known_error": "On alloys and other crystals with few anions or none in our tests, it missed measured formation enthalpies by 0.05 eV per atom and volumes by 1.5% on average. Its competing phases and elements may have used one too. Put on one zero, their energies agreed within 0.13 meV per atom in nine of ten, but about one magnetic run in fifty ended in another state."}, "notes": ["The hull is built from a list of measured and predicted phases of these elements, in the same method. Most of those were relaxed by a learned potential and then loosely by DFT, which in a few left the potential's cell as it was.", "In our tests the cohesive energies of 22 transition metals missed by 0.4 eV per atom on average, and a compound carries its elements' errors in proportion.", "The states at the Fermi level are averaged over about 0.1 eV.", "A label such as Ni1 counts that element's sites, in the structure's order.", "Our list of phases has no other structure of this formula, so none was compared."], "values": {"formation_energy_eV_per_atom": -0.391, "energy_above_hull_meV_per_atom": 103, "cohesive_energy_eV_per_atom": 4.98, "band_gap_eV": 0.0, "states_at_fermi_level_per_eV_per_atom": 0.25, "unenhanced_sommerfeld_coefficient_mJ_per_K2_per_mol_of_atoms": 0.6, "density_g_per_cm3": 6.79, "volume_Å3_per_atom": 12.08, "magnetic_order": "none", "dimensions_of_bonding": 3, "is_polar": true, "nearest_neighbours_Å": {"Ni–Si": 2.33, "Pd–Si": 2.36}, "neighbours": {"Ni1": "6 Si (4 at 2.36, 1 at 2.38 and 1 at 2.39 Å) and 4 Ni at 2.69 Å", "Ni2": "6 Si at 2.33 to 2.46 Å, 2 Ni at 2.69 Å and 2 Pd at 2.76 Å", "Pd": "6 Si (1 at 2.36, 1 at 2.41 and 4 at 2.51 Å) and 4 Ni at 2.76 Å", "Si1": "6 Ni (4 at 2.36, 1 at 2.38 and 1 at 2.39 Å) and 4 Si at 2.64 Å", "Si2": "2 Pd at 2.36 and 2.41 Å, 4 Ni at 2.46 Å and 4 Si at 2.76 Å", "Si3": "4 Ni (1 at 2.33, 2 at 2.36 and 1 at 2.45 Å), 2 Pd at 2.51 Å and 4 Si (2 at 2.64 and 2 at 2.76 Å)"}, "shortest_distances_of_other_pairs_Å": {"Pd–Pd": 3.27}, "lowest_mixture_of_other_formulas": [{"formula": "NiSi2", "space_group": "Fm-3m", "share_of_atoms": 0.375, "formation_energy_eV_per_atom": -0.351, "structure_is_from": "the Materials Project"}, {"formula": "NiPdSi", "space_group": "P4/nmm", "share_of_atoms": 0.375, "formation_energy_eV_per_atom": -0.648, "structure_is_by_analogy": true}, {"formula": "NiSi", "space_group": "Pnma", "share_of_atoms": 0.25, "formation_energy_eV_per_atom": -0.475, "structure_is_from": "the Materials Project"}], "energy_above_that_mixture_meV_per_atom": 103}, "structure": {"cell": {"a": 3.275, "b": 6.182, "c": 4.773}, "sites": [["Ni", "1a", 0, 0, 0], ["Ni", "2h", 0.5, 0.2374, 0.3234], ["Pd", "1b", 0, 0.5, 0.0063], ["Si", "1a", 0, 0, 0.5007], ["Si", "1b", 0, 0.5, 0.5008], ["Si", "2h", 0.5, 0.2329, 0.8111]], "relaxed_in": "r²SCAN", "before_relaxation": {"source": "a calculated one from the Open Quantum Materials Database", "space_group": "Pm", "cell": {"a": 4.806, "b": 3.461, "c": 5.866, "beta": 91.87}, "sites": [["Ni", "1a", 0, 0, 0], ["Ni", "1a", 0.001, 0, 0.5203], ["Ni", "1b", 0.3267, 0.5, 0.7547], ["Pd", "1b", 0.3202, 0.5, 0.2551], ["Si", "1a", 0.5126, 0, 0.5246], ["Si", "1a", 0.513, 0, 0.9904], ["Si", "1b", 0.8245, 0.5, 0.2603], ["Si", "1b", 0.8278, 0.5, 0.7592]]}}, "notes_on_the_results": {"notes": ["DFT reaches this structure both by itself and after a learned potential has taken the relaxation's first steps. No distortion of lower symmetry was looked for, except any that an order of spins or orbitals brings, so the crystal may be unstable against one.", "The crystal's relaxation began in space group Pm with 8 atoms in the primitive cell, and ended within 0.03 Å of the higher symmetry of space group Pmm2.", "The formation energy is relative to ferromagnetic fcc Ni, fcc Pd (ferromagnetic in r²SCAN, unlike the real metal; the moments lower it by about 10 meV per atom) and diamond Si.", "No lower state came from starting with parallel spins."]}, "run_times": {"relaxation_and_ground_state": ["The learned potential PET-OMat, first guess at the structure, which DFT may not use (8 atoms): 12 s on 4 vCPUs (AMD EPYC).", "r²SCAN single point, 6 runs (8 atoms): from 11 s (320 k-points, light settings) to 24 s (924 k-points) on 4 vCPUs (AMD EPYC), summing to 95 s.", "r²SCAN relaxation, 3 runs (8 atoms): from 17 s (360 k-points, 8 steps) to 20 s (924 k-points, 5 steps) on 16 vCPUs (AMD EPYC), summing to 56 s.", "r²SCAN relaxation (8 atoms, 144 k-points, 6 steps): 17 s on 4 vCPUs (AMD EPYC).", "r²SCAN single point with band energies (8 atoms, 480 k-points, bands at 382 k-points): 15 s on 16 vCPUs (AMD EPYC).", "Together these used 27 vCPU-minutes."]}}